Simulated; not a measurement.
{"formula": "SrCaAu2Al2", "space_group": "P-3m1", "property": "orbital make-up of the electronic states", "method": {"name": "r²SCAN, with Löwdin's projections of the states", "program": "our DFT code", "known_error": "In our tests on 61 crystals, our DFT code and VASP agreed within 0.05 eV on a centre and 1 point on a share nine times in ten, but another choice of orbitals often changes a share by 10 to 60% of itself, and typically moves a centre by 0.1 eV, or by 0.3 for an early metal's d and 0.7 for a metal's p."}, "notes": ["Our DFT code projects the states on free atoms' orbitals, made orthogonal by Löwdin's method, and our own script averages over energy, so counts and shares are approximate.", "A shell's centre is the mean energy of the middle 80% of its filled states, over all its element's atoms, and its marks are the means around their 10% and 90% points. Its count includes its share of the bonds, so a formally empty shell has one too.", "Energies are from the Fermi level, and states are counted down to −12 eV, or −17 for Al 3p. A shell may have gaps between its marks, so its centre is a mean and needn't be a level. Weight in a distant band can pull a mark far out, and the centre too.", "Densities of states are of both spins, and are converged to about 5%, except beside narrow peaks and in dips. Those at the Fermi level are averaged over about 0.1 eV, so beside a steep edge they take in its tail.", "The rest of the states lies in shells that aren't named, such as most elements' outer s, or in no orbital, as between the atoms. Most metals' empty p shells aren't projected on, so their neighbours' counts and shares take in part of that weight.", "The empty d shells of Sr and Ca are projected on for the shares, and not for the counts.", "The d shells of Sr and Ca are wide enough to take in part of the neighbours' states, so their weight at the Fermi level can be too high.", "These states are calculated without spin–orbit coupling, which would split Au 5d."], "values": {"filled_shells": {"Au 5d": {"electrons_per_atom": 9.7, "centre_eV": -4.97, "lower_mark_eV": -5.7, "upper_mark_eV": -4.2}, "Al 3p": {"electrons_per_atom": 2.7, "centre_eV": -2.13, "lower_mark_eV": -5.5, "upper_mark_eV": -0.2}}, "states_at_the_fermi_level_per_eV_per_atom": 0.54, "mean_states_per_eV_per_atom_in_ranges_from_the_fermi_level": {"−1.5 to 0 eV": 0.48, "−0.3 to 0 eV": 0.61, "0 to 0.3 eV": 0.51, "0 to 1.5 eV": 0.44}, "shares_at_the_fermi_level_percent": {"Al 3p": 56, "Sr 4d": 14, "Ca 3d": 12, "Au 5d": 5, "the rest": 13}, "states_at_the_fermi_level_per_eV_per_atom_of_its_element": {"Sr 4d": 0.45, "Ca 3d": 0.4, "Au 5d": 0.086, "Al 3p": 0.91}}, "structure": {"cell": {"a": 4.534, "c": 8.017}, "sites": [["Sr", "1a", 0, 0, 0], ["Ca", "1b", 0, 0, 0.5], ["Au", "2d", "1/3", "2/3", 0.283], ["Al", "2d", "1/3", "2/3", 0.7158]], "relaxed_in": "r²SCAN", "starting_structure": "a calculated one from the Alexandria database"}, "ground_state": {"method": "r²SCAN", "program": "our DFT code", "energy_above_hull_meV_per_atom": 62, "magnetic_order": "none"}, "notes_on_the_results": {"notes": ["Within 1.5 eV of the Fermi level the density of states, per eV and atom and averaged over about 0.1 eV, is highest (0.63) at −0.20 eV. It stays above half of that from −1.38 to +1.23 eV. Within 1.5 eV of the Fermi level it is lowest (0.25) at the lower end of that range."]}, "run_times": {"this_property": ["Our DFT code, r²SCAN single point with density of states, 2 runs (6 atoms, 405 k-points, 2,312-point k-mesh for the density of states): 10 to 11 s each on 16 vCPUs (AMD EPYC).", "Of these, the runs added for the analysis of the shells (methods run: r²SCAN) used 2.7 vCPU-minutes.", "Of these, the runs added for the analysis of the Fermi level (methods run: r²SCAN) used 2.9 vCPU-minutes.", "A calculation may also rest on runs that weren't added for it."]}}